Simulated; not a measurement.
{"formula": "Ti11O18", "space_group": "P1", "property": "Bader charges", "method": {"name": "r²SCAN+U (U = 1.4 eV on Ti), with Bader's analysis of the density", "program": "our DFT code", "known_error": "In our tests on over 100 crystals, our DFT code's and VASP's mean charges of an element differed by 0.01 e in the median, and by about 0.3 e at most, in perchlorates, where our DFT code's match a calculation with all the electrons."}, "notes": ["Sites are numbered by element in the order of the structure's list, and are given only where an element's atoms differ by 0.05 e or more.", "A Bader charge is not an oxidation state: in a salt it's usually smaller, and in an alloy it also counts how the atoms share the space.", "Our own script averages the atoms' charges, and gives any maximum of the density on a bond between two like atoms of a non-metal or metalloid to those atoms.", "The remaining notes are on the crystal's structure and ground state.", "r²SCAN+U can choose the wrong magnetic order, or give one to a crystal that really has none.", "A U can give moments to a compound with one d electron that really has none, as it does the metal SrVO₃, and VO₂, whose ions really pair."], "values": {"mean_charges_e": {"Ti": 2.14, "O": -1.31}, "charges_of_unlike_sites_e": {"Ti1": 2.05, "Ti2": 2.07, "Ti3": 2.34, "Ti4": 2.28, "Ti5": 2.07, "Ti6": 2.33, "Ti7": 2.06, "Ti8": 2.09, "Ti9": 2.07, "Ti10": 2.1, "Ti11": 2.08, "O1": -1.32, "O2": -1.32, "O3": -1.34, "O4": -1.26, "O5": -1.23, "O6": -1.32, "O7": -1.25, "O8": -1.2, "O9": -1.35, "O10": -1.34, "O11": -1.36, "O12": -1.33, "O13": -1.34, "O14": -1.35, "O15": -1.25, "O16": -1.28, "O17": -1.35, "O18": -1.35}, "mean_basin_volumes_Å3": {"Ti": 7.9, "O": 12.8}}, "structure": {"cell": {"a": 5.517, "b": 7.548, "c": 8.842, "alpha": 113.27, "beta": 105.03, "gamma": 95.82}, "sites": [["Ti", "1a", 0, 0, 0], ["Ti", "1a", 0.0047, 0.495, 0.9945], ["Ti", "1a", 0.2622, 0.8775, 0.3459], ["Ti", "1a", 0.2665, 0.3868, 0.3393], ["Ti", "1a", 0.3359, 0.3374, 0.6632], ["Ti", "1a", 0.5766, 0.1899, 0.9806], ["Ti", "1a", 0.5955, 0.7074, 0.9918], ["Ti", "1a", 0.654, 0.6597, 0.3271], ["Ti", "1a", 0.6619, 0.1631, 0.3334], ["Ti", "1a", 0.9321, 0.0252, 0.6683], ["Ti", "1a", 0.9451, 0.5526, 0.6601], ["O", "1a", 0.0182, 0.3095, 0.1169], ["O", "1a", 0.0377, 0.3427, 0.4573], ["O", "1a", 0.0189, 0.3374, 0.7664], ["O", "1a", 0.2058, 0.0485, 0.5471], ["O", "1a", 0.2424, 0.0625, 0.8825], ["O", "1a", 0.2582, 0.0588, 0.2395], ["O", "1a", 0.341, 0.6203, 0.7766], ["O", "1a", 0.336, 0.6525, 0.4097], ["O", "1a", 0.369, 0.6745, 0.1342], ["O", "1a", 0.5615, 0.3607, 0.2184], ["O", "1a", 0.5688, 0.3712, 0.5255], ["O", "1a", 0.5949, 0.3955, 0.905], ["O", "1a", 0.651, 0.9681, 0.4373], ["O", "1a", 0.6899, 1.0088, 0.1036], ["O", "1a", 0.7255, 0.0341, 0.8139], ["O", "1a", 0.8888, 0.7242, 0.5524], ["O", "1a", 0.9133, 0.7132, 0.9017], ["O", "1a", 0.9086, 0.7099, 0.2014]], "relaxed_in": "r²SCAN+U (U = 1.4 eV on Ti)", "starting_structure": "a calculated one from the Materials Project"}, "ground_state": {"method": "r²SCAN+U", "program": "our DFT code", "energy_above_hull_meV_per_atom": 37, "magnetic_order": "ferrimagnetic"}, "notes_on_the_results": {"notes": ["The remaining notes are on the crystal's structure and ground state.", "Its opposed Ti moments are equal, as in an antiferromagnet, and it counts as ferrimagnetic only because no symmetry relates their sites."]}, "run_times": {"this_property": ["Our DFT code, r²SCAN+U single point with Bader charges (29 atoms, 160 k-points, spin-polarised): 3.7 min on 16 vCPUs (AMD EPYC)."]}}